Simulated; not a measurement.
{"formula": "Ti3GeC2", "space_group": "P6_3/mmc", "property": "vacancy", "of": {"defect": "Ge vacancy", "charge": 0}, "method": {"name": "r²SCAN supercell, relaxed in a fixed cell", "program": "dft", "known_error": "In 25 pure metals the vacancy's energy was 0.3 eV from the measured one on average and up to 1.1 eV off; no alloy or metallic compound was checked, and of magnetic compounds only two oxides, whose O vacancies were 0.3 and 0.9 eV too high."}, "notes": ["It is in a supercell of 108 atoms that repeats every 9.3 Å.", "In the compound the chemical potential of Ge is at most its element's, and wherever it is lower, the vacancy costs less by as much."], "structure": {"cell": {"a": 3.09, "c": 17.803}, "sites": [["Ti", "2a", 0, 0, 0], ["Ti", "4f", "1/3", "2/3", 0.1328], ["Ge", "2b", 0, 0, 0.25], ["C", "4f", "1/3", "2/3", 0.572]], "relaxed_in": "r²SCAN", "starting_structure": "a calculated one from the Materials Project"}, "values": {"formation_energy_with_its_atom_put_in_its_element_eV": 1.91, "the_same_with_no_atom_moved_eV": 2.14, "element_as": "Ge (space group Fd-3m)", "change_of_net_moment_muB": 0.0}, "ground_state": {"method": "r²SCAN", "program": "dft", "energy_above_hull_meV_per_atom": 0, "magnetic_order": "none"}, "notes_on_the_results": {"notes": ["Relaxing moves the nearest atoms: 6 Ti by 0.01 Å outwards; 6 Ge by 0.13 Å inwards.", "A learned potential (PET-OMat) gave DFT its first guess, and found no other low minimum by pushing the atoms around this vacancy."]}, "run_times": {"this_property": ["The learned potential PET-OMat, relaxations of a supercell with a vacancy (107 atoms, 1 defect position): 43 s on 16 vCPUs (AMD EPYC).", "r²SCAN relaxation in a fixed cell, 4 runs (18 k-points): from 56 s (107 atoms, 4 steps) to 2.2 min (107 atoms, spin-polarised, 3 steps) on 16 vCPUs (AMD EPYC), summing to 6.2 min.", "r²SCAN single point, 7 runs: from 8 s (12 atoms, 1,764 k-points) to 8.0 min (107 atoms, 196 k-points, spin-polarised) on 16 vCPUs (AMD EPYC), summing to 18 min.", "r²SCAN single point (12 atoms, 162 k-points): 6 s on 4 vCPUs (AMD EPYC).", "Together these used 6.7 vCPU-hours.", "Its runs, timed or not, include those on the perfect crystal, but not any shared ones behind its element's energy."]}}